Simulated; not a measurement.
{"formula": "Nb3Al2N", "space_group": "P4_132", "property": "optical response and colour of a metal", "method": {"name": "r²SCAN", "program": "dft", "known_error": "In our tests on 21 metals, its reflectance near 633 nm missed the measured one by 4 percentage points in the median, but by 19 to 28 in copper, TiN and AuAl₂, and in an earlier test by 38 in VN."}, "notes": ["The spectrum is that of independent particles, without local fields or spin–orbit coupling. The free electrons' damping isn't calculated, but taken as 0.1 eV. The transitions between bands are smeared by 0.1 eV, and their lifetimes, which would smooth peaks and dips, are left out.", "A reflectance is a flat surface's at normal incidence, and the colour is that of its mirror reflection in daylight. They and ε are means over polarisations. The film is free-standing and has that mean ε, and the sunlight is AM1.5G. The sphere is far smaller than the wavelength, and a value for a range is a mean over photon energy.", "The lowest plasmon is taken as the first energy at which ε₁ rises through zero with an ε₂ under 2, or under 5 if that zero is sharp. The strongest peak of energy loss can lie far higher. Over 8 eV ε₁ often grazes zero, so the plasmon can be many eV wide, and another zero could have counted. Its energy hasn't been tested against measurement."], "values": {"unscreened_plasma_energy_of_free_electrons_eV": 1.87, "lowest_plasmon_eV": 19.59, "interband_onset_eV": null, "reflectance_percent": {"450 nm": 48, "550 nm": 51, "633 nm": 57, "650 nm": 57}, "permittivity_at_633_nm": {"ε1": 0.65, "ε2": 25}, "interband_ε2": {"0.5 eV": 99, "0.75 eV": 50, "1 eV": 41, "1.25 eV": 30, "1.5 eV": 26, "2 eV": 24, "3 eV": 17, "5 eV": 11}, "colour_CIELAB": {"L*": 77, "a*": 3, "b*": 4, "C*": 5}, "sunlight_absorbed_by_an_opaque_piece_percent": 43, "daylight_through_a_10_nm_film_percent": 23, "absorption_of_a_small_sphere_in_water_um2_per_um3": {"400 to 700 nm": 13, "700 to 1350 nm": 4.6}, "mean_interband_ε2_from_800_to_2500_nm": 44}, "structure": {"cell": {"a": 7.036}, "sites": [["Nb", "12d", 0.125, 0.2051, 0.4551], ["Al", "8c", 0.0716, 0.0716, 0.0716], ["N", "4a", 0.375, 0.375, 0.375]], "relaxed_in": "r²SCAN", "starting_structure": "a calculated one from the Materials Project"}, "ground_state": {"method": "r²SCAN", "program": "dft", "energy_above_hull_meV_per_atom": 0, "magnetic_order": "none"}, "notes_on_the_results": {"notes": ["The mean ε₁ first rises through zero at 0.76 eV, but with an ε₂ of 51 that is too damped to count as a plasmon. The lowest zero that is sharp, or has little loss, is the plasmon at 19.59 eV.", "The mean ε₂ of the transitions between bands is already over 1 at 0.3 eV, the lowest energy that is looked at, so no onset is given. A clear window, in which it stays under 1 just above the plasmon, is looked for only where the plasmon lies under 5 eV.", "The absorption of a small sphere of it in water has no strong, clear peak between 0.5 and 5 eV, but rises to 45 μm² per μm³ by 5 eV. The sphere's plasmon needs ε₁ near −3.5 and a small ε₂."]}, "run_times": {"this_property": ["r²SCAN single point with independent-particle optics (24 atoms, 256 k-points, 167 empty bands): 30 min on 4 vCPUs (AMD EPYC)."]}}